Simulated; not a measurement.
{"formula": "NbTe2", "space_group": "P6_3/mmc", "property": "magnetic ground state among collinear orders", "method": {"name": "r²SCAN+rVV10", "program": "dft", "known_error": "On metals with no moment on V to Ni or in an f shell in our tests, it told rightly whether a magnet has a net moment or is an antiferromagnet in 4 of 7, gave moments to 7 of 18 that have no magnetic order, and made weak magnets' moments several times too large. Its competing phases and elements may have used any of our builds. Put on one zero, their energies agreed within 0.13 meV per atom in nine of ten, but about one magnetic run in fifty ended in another state."}, "notes": ["The moments are spins alone, and a site's is that within a sphere whose radius is about 0.4 of its atom's shortest bond.", "A label such as Nb1 counts that element's sites, in the structure's order.", "r²SCAN+rVV10 can give a metal moments that are too large, or that the real one lacks, and can choose the wrong order."], "caution": "Some of these results are doubtful; see the notes after them.", "structure": {"cell": {"a": 3.701, "c": 27.557}, "sites": [["Nb", "2a", 0, 0, 0], ["Nb", "2b", 0, 0, 0.25], ["Te", "4f", "1/3", "2/3", 0.0657], ["Te", "4f", "1/3", "2/3", 0.6841]], "relaxed_in": "r²SCAN+rVV10", "starting_structure": "a guess, made by putting other elements into another crystal's structure, and relaxing or resizing it with learned potentials"}, "values": {"magnetic_order": "antiferromagnetic", "kind_of_order_is_decided_in_this_method": false, "net_moment_μB_per_formula_unit": 0.0, "site_moments_μB": {"Nb1": [0.07, -0.07], "Nb2": [0.54, -0.54]}, "list_of_orders": [{"order": "spins opposed in half of the Nb1–Nb2 pairs at 6.86 Å", "energy_meV_per_magnetic_atom": -1.0}, {"order": "parallel spins", "energy_meV_per_magnetic_atom": 0}, {"order": "parallel spins with other moments on Nb", "energy_meV_per_magnetic_atom": 1.7}, {"order": "no moments", "energy_meV_per_magnetic_atom": 26}]}, "ground_state": {"method": "r²SCAN+rVV10", "program": "dft", "energy_above_hull_meV_per_atom": 16}, "notes_on_the_results": {"notes": ["By their coarse meshes of k-points, the list's energies can be several meV off.", "The crystal lies 16 meV per atom above another structure of this formula, a measured one (COD 2310357) in space group C2/m.", "The magnetic order is undecided, since the lowest states are too close to rank with confidence. One of them has a net moment of 0.3 μB per formula unit, and the values are for another. Spins are parallel out to 13.35 Å, and opposed in all of the Nb2–Nb2 pairs at 13.78 Å and in all at 14.27 Å. The spins form alternating (001) layers, 13.8 Å apart.", "This is the lowest state found from seven collinear starts. The list's distances and energies, per magnetic atom, are from rougher runs with fewer k-points, on the structure relaxed from parallel spins. With the two compared states relaxed and with the full k-points, this state lies 0.2 meV per magnetic atom below parallel spins. The atoms that count as magnetic here are half of the Nb.", "Its bands and formation energy have no values with spin–orbit coupling, since the run with it ended with other moments than the run without, which may or may not be the coupling's doing.", "The sizes of their spin moments in μB with the coupling, and in brackets without it, are: Nb 0.35 to 0.45 (0.35 to 0.51)."]}}